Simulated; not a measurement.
{"material": "amorphous Si₀.₉La₀.₁O₁.₆₇N₀.₁₉ on 4H-SiC", "family": "amorphous insulators on GaN and silicon carbide", "design": {"channel": "4H-SiC", "host": "Si", "guest": "La", "share": 0.1, "nitrogen": 0.1}, "what": "one cell of amorphous Si₀.₉La₀.₁O₁.₆₇N₀.₁₉", "formula": "La4N8O66Si36", "method": "Quenched from the melt with the learned potential PET-MAD, which also gave the vibrations, and relaxed with its cell in r²SCAN (our DFT code). The gap with vibrations is from one snapshot, so its difference from the gap at rest is noisy. A gap is at Γ. It passes over one filled level for every 20 anions, and up to as many empty ones that are spread over fewer than ten atoms. The optical permittivity is from r²SCAN in VASP.", "check_against_measurements": {"summary": "Barriers for holes were compared with 18 photoemission values from three groups, mostly of simple oxides on GaN. A change of insulator within one group's values was 0.63 eV off, against 1.03 eV for predicting no change, but among the metal oxides alone it was hardly better than predicting no change. Barriers for electrons failed the same check (1.6 eV off, no better than no change), and oxynitrides, the interface's own dipole and the other properties are unchecked.", "properties": {"barrier for holes": {"bar": "missed, with an error in a change of 0.63 eV, where 0.5 was allowed and predicting no change gives 1.03", "least_change_taken_as_resolved": "0.65 eV"}}, "failed": {"barrier for electrons": "an error in a change of 1.63 eV, against a bar of 0.50 and 1.60 for predicting no change"}}, "known_limit": "Against 12 measured cases on GaN and SiC, ten of this method's conduction edges were within about 0.8 eV, as often high as low. MgO's was about 3 eV too low, and that of an oxide of Al and Ti 1.5 eV too high. So a change in the barrier for electrons between insulators was no better than predicting none.", "caveats": ["By our own rule, a cell is partly crystallised if its cations' strongest Bragg peak is over half a perfect crystal's. Glassy ones have 0.15 to 0.4 of it, and some lie between.", "The hybrid's gaps of these glasses can miss those of real films by about 2 eV either way. Silica's is 9.9 eV against a measured 8.9 (Afanas'ev and Stesmans, 2000), and MgO's barriers on GaN are 2.3 eV for holes and 0.1 for electrons, against a measured 1.2 and 2.8 (Supardan and colleagues, 2019)."], "quench_ps": 13.8, "partly_crystallised": false, "density_g_cm3": 2.656, "optical_permittivity_zz": 2.426, "gap_ev": {"r2scan": 3.987, "hse06": 5.037, "dielectric_dependent_pbe0": 7.302, "dielectric_dependent_pbe0_with_vibrations": 7.392}, "cations": {"La": {"anions_around": 6.25, "median_bond_angstrom": 2.556}, "Si": {"anions_around": 3.972, "median_bond_angstrom": 1.63}}, "largest_force_left_ev_angstrom": 0.04, "structure_from_learned_potential": {"lattice_angstrom": [[11.983, 0.0, 0.0], [0.0, 11.983, 0.0], [0.0, 0.0, 11.983]], "sites_fractional": [["Si", 0.9313, 0.6136, 0.4972], ["Si", 0.5262, 0.8886, 0.2931], ["Si", 0.9084, 0.0573, 0.9341], ["La", 0.7532, 0.8039, 0.5285], ["Si", 0.8694, 0.8459, 0.0454], ["O", 0.3377, 0.4688, 0.1021], ["O", 0.6396, 0.0647, 0.8195], ["O", 0.5928, 0.9371, 0.18], ["Si", 0.0448, 0.4225, 0.9204], ["O", 0.2051, 0.806, 0.1752], ["O", 0.9121, 0.7373, 0.4573], ["O", 0.3081, 0.4361, 0.737], ["Si", 0.5072, 0.3151, 0.2977], ["O", 0.3411, 0.054, 0.8524], ["O", 0.5913, 0.2973, 0.4109], ["O", 0.1297, 0.4978, 0.1564], ["O", 0.2456, 0.7951, 0.3901], ["O", 0.5075, 0.3408, 0.0397], ["O", 0.4885, 0.7544, 0.6739], ["La", 0.5457, 0.0952, 0.4918], ["O", 0.3477, 0.267, 0.868], ["Si", 0.6047, 0.7225, 0.7489], ["La", 0.0677, 0.6832, 0.9604], ["Si", 0.5407, 0.216, 0.0769], ["O", 0.6538, 0.179, 0.0128], ["O", 0.039, 0.7674, 0.7731], ["Si", 0.961, 0.347, 0.6914], ["N", 0.8848, 0.7777, 0.924], ["O", 0.0238, 0.1099, 0.9756], ["Si", 0.9174, 0.837, 0.8014], ["O", 0.1756, 0.7557, 0.5919], ["Si", 0.4953, 0.5695, 0.9048], ["Si", 0.06, 0.2273, 0.3531], ["O", 0.8008, 0.9972, 0.2609], ["O", 0.5499, 0.2128, 0.2131], ["O", 0.7792, 0.4009, 0.3636], ["N", 0.9946, 0.1009, 0.3501], ["Si", 0.6204, 0.9733, 0.7227], ["O", 0.8641, 0.4444, 0.6939], ["Si", 0.0518, 0.3841, 0.1566], ["O", 0.66, 0.2822, 0.8152], ["Si", 0.7138, 0.8937, 0.233], ["O", 0.8728, 0.8586, 0.6779], ["Si", 0.5838, 0.3695, 0.7454], ["Si", 0.2591, 0.5253, 0.8223], ["N", 0.1732, 0.2451, 0.439], ["O", 0.4206, 0.8084, 0.2564], ["O", 0.3395, 0.8884, 0.5611], ["N", 0.122, 0.9568, 0.5008], ["Si", 0.1376, 0.0528, 0.0183], ["Si", 0.2172, 0.855, 0.5087], ["O", 0.176, 0.9449, 0.9405], ["O", 0.3604, 0.5873, 0.8849], ["O", 0.2562, 0.4199, 0.3036], ["O", 0.0379, 0.3444, 0.0301], ["O", 0.9255, 0.2234, 0.6561], ["Si", 0.3429, 0.1539, 0.9416], ["O", 0.2537, 0.2424, 0.664], ["O", 0.3138, 0.8577, 0.7775], ["O", 0.4762, 0.2996, 0.6924], ["O", 0.8934, 0.9674, 0.4568], ["O", 0.4869, 0.9733, 0.6866], ["O", 0.6577, 0.4228, 0.6451], ["N", 0.6508, 0.8379, 0.3505], ["O", 0.4434, 0.1363, 0.0281], ["O", 0.0942, 0.2765, 0.2288], ["O", 0.7811, 0.8145, 0.1425], ["O", 0.2853, 0.3947, 0.5176], ["Si", 0.8523, 0.0669, 0.3646], ["Si", 0.028, 0.9681, 0.4028], ["Si", 0.1845, 0.3147, 0.5684], ["N", 0.7587, 0.1583, 0.4125], ["O", 0.0135, 0.6116, 0.6073], ["O", 0.5577, 0.6817, 0.8684], ["O", 0.396, 0.2628, 0.3639], ["O", 0.4766, 0.9887, 0.3707], ["O", 0.827, 0.1533, 0.8886], ["Si", 0.2587, 0.5069, 0.2029], ["Si", 0.0996, 0.6885, 0.676], ["Si", 0.4052, 0.8621, 0.6761], ["Si", 0.2421, 0.9669, 0.8195], ["O", 0.9643, 0.3122, 0.3992], ["O", 0.1787, 0.6168, 0.7614], ["O", 0.9419, 0.9732, 0.8317], ["O", 0.1549, 0.0132, 0.7327], ["N", 0.7001, 0.6439, 0.6881], ["O", 0.9335, 0.4233, 0.2106], ["O", 0.9725, 0.534, 0.9355], ["O", 0.015, 0.3455, 0.8164], ["O", 0.8083, 0.56, 0.527], ["O", 0.8535, 0.9806, 0.0293], ["Si", 0.7232, 0.2858, 0.3958], ["Si", 0.6929, 0.1711, 0.8839], ["La", 0.991, 0.0438, 0.646], ["Si", 0.9135, 0.423, 0.3436], ["O", 0.5356, 0.4658, 0.8263], ["O", 0.9719, 0.5307, 0.3973], ["O", 0.0737, 0.3756, 0.6133], ["O", 0.2903, 0.6284, 0.249], ["N", 0.5085, 0.4397, 0.2462], ["O", 0.2294, 0.15, 0.0146], ["O", 0.6777, 0.0018, 0.6038], ["Si", 0.4743, 0.4516, 0.1137], ["Si", 0.2834, 0.3307, 0.3966], ["O", 0.1194, 0.0046, 0.1425], ["O", 0.0354, 0.8791, 0.3025], ["Si", 0.0916, 0.8791, 0.1825], ["Si", 0.3472, 0.307, 0.7394], ["Si", 0.756, 0.5216, 0.6483], ["Si", 0.2954, 0.7609, 0.2706], ["O", 0.1747, 0.4713, 0.9131], ["O", 0.9995, 0.8208, 0.0993], ["O", 0.6543, 0.8505, 0.7667], ["O", 0.523, 0.5517, 0.0347]]}, "structure_after_r2scan": {"lattice_angstrom": [[11.785, 0.069, -0.083], [0.069, 11.973, -0.149], [-0.083, -0.149, 12.119]], "sites_fractional": [["Si", 0.9266, 0.6111, 0.4952], ["Si", 0.5207, 0.8936, 0.2942], ["Si", 0.9123, 0.0565, 0.9324], ["La", 0.7456, 0.8012, 0.5279], ["Si", 0.8627, 0.8506, 0.0406], ["O", 0.3361, 0.4603, 0.1032], ["O", 0.6364, 0.0753, 0.8167], ["O", 0.5822, 0.9402, 0.1809], ["Si", 0.0428, 0.418, 0.9204], ["O", 0.2018, 0.8012, 0.1757], ["O", 0.9073, 0.7355, 0.4584], ["O", 0.3062, 0.4305, 0.7425], ["Si", 0.5096, 0.321, 0.2954], ["O", 0.3481, 0.0477, 0.8599], ["O", 0.5883, 0.3044, 0.413], ["O", 0.1263, 0.4919, 0.1566], ["O", 0.2395, 0.7855, 0.3906], ["O", 0.5199, 0.3483, 0.0405], ["O", 0.4941, 0.7538, 0.6743], ["La", 0.5468, 0.0979, 0.4915], ["O", 0.3466, 0.2618, 0.8696], ["Si", 0.6083, 0.7262, 0.7562], ["La", 0.058, 0.6782, 0.957], ["Si", 0.5536, 0.2238, 0.0765], ["O", 0.6673, 0.1855, 0.0117], ["O", 0.033, 0.7615, 0.7715], ["Si", 0.9661, 0.3449, 0.688], ["N", 0.8775, 0.78, 0.9199], ["O", 0.0283, 0.1081, 0.9785], ["Si", 0.9123, 0.8359, 0.7991], ["O", 0.1722, 0.753, 0.5938], ["Si", 0.4947, 0.5761, 0.9097], ["Si", 0.0611, 0.225, 0.3499], ["O", 0.7953, 0.0054, 0.2573], ["O", 0.5652, 0.2221, 0.2114], ["O", 0.775, 0.4003, 0.357], ["N", 0.9938, 0.1002, 0.3516], ["Si", 0.6172, 0.9766, 0.7255], ["O", 0.8702, 0.4454, 0.6903], ["Si", 0.0501, 0.3771, 0.1536], ["O", 0.6703, 0.2915, 0.8194], ["Si", 0.7083, 0.9007, 0.2306], ["O", 0.8678, 0.8605, 0.6768], ["Si", 0.5878, 0.3749, 0.7513], ["Si", 0.2568, 0.5239, 0.8246], ["N", 0.1771, 0.2439, 0.4348], ["O", 0.4171, 0.8077, 0.2613], ["O", 0.3402, 0.878, 0.5599], ["N", 0.1198, 0.9523, 0.5009], ["Si", 0.1435, 0.0494, 0.0216], ["Si", 0.2144, 0.8476, 0.509], ["O", 0.1805, 0.9414, 0.9417], ["O", 0.3573, 0.5904, 0.8872], ["O", 0.2527, 0.4236, 0.308], ["O", 0.0393, 0.3388, 0.0266], ["O", 0.9282, 0.2225, 0.6493], ["Si", 0.3488, 0.1518, 0.9455], ["O", 0.2623, 0.2371, 0.6594], ["O", 0.3146, 0.8536, 0.776], ["O", 0.4816, 0.2985, 0.7003], ["O", 0.8895, 0.9672, 0.4524], ["O", 0.482, 0.9737, 0.6884], ["O", 0.6574, 0.4276, 0.6509], ["N", 0.6505, 0.849, 0.349], ["O", 0.4546, 0.1435, 0.0289], ["O", 0.0934, 0.2708, 0.2262], ["O", 0.7746, 0.8224, 0.137], ["O", 0.2937, 0.3898, 0.5171], ["Si", 0.8495, 0.0687, 0.3649], ["Si", 0.026, 0.9668, 0.4017], ["Si", 0.1923, 0.3105, 0.5658], ["N", 0.756, 0.1606, 0.4187], ["O", 0.0125, 0.6067, 0.6027], ["O", 0.5569, 0.6873, 0.8725], ["O", 0.3966, 0.2632, 0.3508], ["O", 0.4676, 0.9945, 0.3707], ["O", 0.8346, 0.1537, 0.8812], ["Si", 0.2573, 0.5022, 0.2033], ["Si", 0.0972, 0.6844, 0.6746], ["Si", 0.4054, 0.8593, 0.6758], ["Si", 0.2456, 0.9643, 0.8229], ["O", 0.9646, 0.3131, 0.3943], ["O", 0.1761, 0.6123, 0.7594], ["O", 0.946, 0.9693, 0.8323], ["O", 0.1576, 0.0143, 0.7377], ["N", 0.7079, 0.6477, 0.698], ["O", 0.929, 0.4166, 0.2056], ["O", 0.9635, 0.5265, 0.9376], ["O", 0.0193, 0.3418, 0.8132], ["O", 0.803, 0.5596, 0.5284], ["O", 0.8505, 0.9854, 0.0246], ["Si", 0.7215, 0.2878, 0.3962], ["Si", 0.6992, 0.1775, 0.8823], ["La", 0.9906, 0.0403, 0.6476], ["Si", 0.9107, 0.4211, 0.3371], ["O", 0.5371, 0.4706, 0.8328], ["O", 0.9658, 0.5306, 0.3925], ["O", 0.0806, 0.3721, 0.6131], ["O", 0.2915, 0.6248, 0.2461], ["N", 0.5092, 0.4456, 0.2472], ["O", 0.2373, 0.1456, 0.0218], ["O", 0.674, 0.9995, 0.607], ["Si", 0.4766, 0.4566, 0.1151], ["Si", 0.2852, 0.3307, 0.3936], ["O", 0.1218, 0.0021, 0.1431], ["O", 0.0317, 0.8795, 0.2984], ["Si", 0.0886, 0.8786, 0.1805], ["Si", 0.3501, 0.3022, 0.7437], ["Si", 0.7586, 0.5242, 0.6518], ["Si", 0.2919, 0.7568, 0.2717], ["O", 0.1713, 0.4747, 0.9148], ["O", 0.995, 0.8231, 0.0946], ["O", 0.653, 0.8569, 0.7753], ["O", 0.5178, 0.5602, 0.0396]]}, "run_times": ["r²SCAN and HSE06 on the channel's crystal in our DFT code (8 atoms): 8 s on 16 vCPUs (Intel Xeon).", "melt, quench and vibrations of the glass with PET-MAD, 6 runs (114 atoms): 1,972 to 2,677 s each on 4 vCPUs (AMD EPYC).", "r²SCAN relaxation of the glass in our DFT code, 6 runs (114 atoms): 191 to 504 s each on 16 vCPUs (Intel Xeon).", "levels of the glass in our DFT code, once with HSE06 and twice with dielectric-dependent PBE0, 6 runs (114 atoms): 348 to 663 s each on 16 vCPUs (Intel Xeon).", "melt and quench of the insulator on the channel with PET-MAD, 10 runs (288 atoms): 1,220 to 2,070 s each on 16 vCPUs (AMD EPYC).", "r²SCAN relaxation of the stack in our DFT code, 10 runs (384 atoms): 210 to 698 s each on 16 vCPUs (Intel Xeon)."]}